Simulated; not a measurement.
{"formula": "LuBiO3", "space_group": "C2/c", "property": "point defect", "of": {"defect": "Sn on Bi's site"}, "method": {"name": "HSE06 supercell at one k-point, with the atoms held where r²SCAN left them after a search in PBEsol, and corrected for its size", "program": "VASP 6.6.1, with our DFT code for the band gap and the permittivities, and pydefect 0.10.1 for the correction"}, "notes": ["Only the nearest neighbours are listed, so longer bonds may be left out.", "In such a compound of Bi, HSE06's gap may be too wide as well as too narrow, and the levels' depths err with it.", "The remaining notes are on the crystal's structure and ground state.", "With spin–orbit coupling a gap in r²SCAN is usually too narrow, so it needn't be nearer the real one than the gap without."], "structure": {"cell": {"a": 10.25, "b": 6.096, "c": 10.459, "beta": 108.45}, "sites": [["Lu", "4c", 0.25, 0.25, 0], ["Lu", "4e", 0, 0.2497, 0.25], ["Bi", "8f", 0.1362, 0.1689, 0.6347], ["O", "8f", 0.0774, 0.1713, 0.0792], ["O", "8f", 0.1489, 0.0356, 0.8274], ["O", "8f", 0.1673, 0.4593, 0.368]], "relaxed_in": "r²SCAN", "starting_structure": "a calculated one from the Alexandria database"}, "values": {"host_band_gap_eV": 4.1, "stable_charges": [1, -1], "transition_levels": [{"charges": "+1/-1", "above_valence_band_eV": 2.53, "below_conduction_band_eV": 1.57}]}, "ground_state": {"method": "r²SCAN", "program": "our DFT code", "energy_above_hull_meV_per_atom": 31, "magnetic_order": "none"}, "notes_on_the_results": {"notes": ["Charges from +1 to −1 were calculated, in a supercell of 60 atoms whose images lie 10.3 Å apart. There, at one mean-value k-point, away from Γ, VASP relaxed ten defect structures with PBEsol, and then, with r²SCAN, the best at each charge that the defect held. A relaxation stops, often at its first step in the second functional, once it is predicted to gain under 4 meV more in the first or 8 meV in the second, and that gain is counted. One that runs out of steps may have up to 50 meV left. The size correction (after Kumagai and Oba) uses a static permittivity of 14 to 41 by axis. Of two sites it is on the one that is lowest at a charge of −1, by 0.00 eV in PBEsol. Its other charges were started only there, and on another site its levels may differ.", "VASP then ran HSE06 on three of the defect's structures and on the perfect cell, with the atoms held. Those are the states that were stable in r²SCAN or might become so, and the hybrid hasn't tested any other charge. The valence-band top is the perfect cell's highest level, moved by r²SCAN's step from its k-point to the true top, and the gap of 4.1 eV is HSE06's by our DFT code. These values leave out spin–orbit coupling, which narrows the ground state's gap by 0.31 eV.", "As the Fermi level rises through the gap, the defect's charge goes from +1 to −1. (+1/−1) lies 2.53 eV above the valence-band top and 1.57 eV below the conduction-band bottom. It takes more than one electron at once (negative U), and there the charge 0 lies 0.42 eV higher.", "Counting from the valence-band top, the study from r²SCAN's energies, in the same gap, has (+1/−1) at 2.41 eV.", "At a charge of −1, it has 4 O at 2.12 to 2.78 Å, where Bi had 4 O at 2.14 to 2.59 Å. At a charge of +1, it has 5 O at 2.02 to 2.19 Å, where Bi had 4 O at 2.14 to 2.59 Å, and 2 O atoms have moved 0.8 Å towards the defect's site.", "The remaining notes are on the crystal's structure and ground state.", "The crystal's relaxation began in space group Cc with 20 atoms in the primitive cell, and ended within 0.03 Å of the higher symmetry of space group C2/c.", "Without spin–orbit coupling, a wide gap in r²SCAN of an oxide of Bi is typically within about 10% of the measured edge of absorption."], "on_the_method": {"known_error": "Twenty donors' levels were 0.13 eV from measured ones on average, but the eight deeper than 0.1 eV were 0.3 off and the worst 1.2."}}, "run_times": {"this_property": ["Our DFT code, r²SCAN single point (20 atoms, 32 k-points): 19 s on 4 vCPUs (Intel Xeon).", "Our DFT code, r²SCAN single point (20 atoms, 120 k-points): 14 s on 16 vCPUs (AMD EPYC).", "Our DFT code, HSE06 single point with band energies (20 atoms, 18 k-points, bands at 4 k-points): 99 s on 16 vCPUs (AMD EPYC).", "Our DFT code, r²SCAN single point with band energies (20 atoms, 64 k-points, bands at 4 k-points): 33 s on 4 vCPUs (Intel Xeon).", "Our DFT code, r²SCAN DFPT Γ-point phonons, permittivity and Born charges with their ground state (20 atoms, 32 k-points, further k-points of its own for the field's response): 71 s on 16 vCPUs (AMD EPYC).", "Our DFT code, r²SCAN DFPT Γ-point phonons with their ground state (20 atoms, 108 k-points): 2.6 min on 16 vCPUs (AMD EPYC).", "pydefect, finite-size charge corrections, 11 runs: 2 to 3 s each on 4 vCPUs, summing to 24 s.", "Its runs, timed or not, include those on the perfect crystal, and the semilocal search for the defect's structures."]}}